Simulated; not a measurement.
{"formula": "Fe(IO3)3", "space_group": "P6_3", "property": "Bader charges", "method": {"name": "r²SCAN, with Bader's analysis of the density", "program": "our DFT code", "known_error": "In our tests on over 100 crystals, our DFT code's and VASP's mean charges of an element differed by 0.01 e in the median, and by about 0.3 e at most, in perchlorates, where our DFT code's match a calculation with all the electrons."}, "notes": ["Sites are numbered by element in the order of the structure's list, and are given only where an element's atoms differ by 0.05 e or more.", "A Bader charge is not an oxidation state: in a salt it's usually smaller, and in an alloy it also counts how the atoms share the space.", "Our own script averages the atoms' charges, and gives any maximum of the density on a bond between two like atoms of a non-metal or metalloid to those atoms.", "The values leave out spin–orbit coupling.", "The remaining notes are on the crystal's structure and ground state.", "r²SCAN can choose the wrong magnetic order, or give one to a crystal that really has none."], "caution": "The crystal's structure or ground state is in some doubt; see the notes after the results.", "structure": {"cell": {"a": 9.277, "c": 5.251}, "sites": [["Fe", "2b", "1/3", "2/3", 0], ["I", "6c", 0.0216, 0.3363, 0.3621], ["O", "6c", 0.0503, 0.2229, 0.1112], ["O", "6c", 0.1273, 0.5466, 0.2169], ["O", "6c", 0.1885, 0.7115, 0.7705]], "relaxed_in": "r²SCAN", "starting_structure": "a calculated one from the Materials Project"}, "values": {"mean_charges_e": {"Fe": 1.94, "I": 2.71, "O": -1.12}, "charges_of_unlike_sites_e": {"O1": -1.07, "O2": -1.16, "O3": -1.12}, "mean_basin_volumes_Å3": {"Fe": 7.6, "I": 16.7, "O": 15.3}}, "ground_state": {"method": "r²SCAN", "program": "our DFT code", "energy_above_hull_meV_per_atom": 0, "magnetic_order": "antiferromagnetic"}, "notes_on_the_results": {"notes": ["The remaining notes are on the crystal's structure and ground state.", "Without a U, the gap in r²SCAN of a compound with moments on an open d shell can be several times too narrow."]}, "run_times": {"this_property": ["Our DFT code, r²SCAN single point with Bader charges (26 atoms, 112 k-points, spin-polarised): 49 s on 16 vCPUs (AMD EPYC)."]}}